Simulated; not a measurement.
{"formula": "CsRbP3", "space_group": "Fmmm", "property": "relaxed structure and formation energy", "method": {"name": "r²SCAN+rVV10", "program": "dft"}, "notes": ["A learned potential took the relaxation's first steps, and DFT finished it. No distortion of lower symmetry was looked for, except any that an order of spins or orbitals brings, so the crystal may be unstable against one.", "The hull is built from a list of measured and predicted phases of these elements, in the same method. Most of those were relaxed by a learned potential and then loosely by DFT, which in a few left the potential's cell as it was.", "A label such as P1 counts that element's sites, in the structure's order.", "The formation energy is relative to bcc Cs, bcc Rb and black P (measured enthalpies usually start from red P or else from white P, which lies higher).", "Our list of phases has no other structure of this formula, so none was compared."], "caution": "Some of these results are doubtful; see the notes after them.", "structure": {"cell": {"a": 8.844, "b": 9.797, "c": 15.369}, "sites": [["Cs", "8f", 0.25, 0.25, 0.25], ["Rb", "8h", 0, 0.224, 0], ["P", "8i", 0, 0, 0.3598], ["P", "16n", 0.2108, 0, 0.4299]], "relaxed_in": "r²SCAN+rVV10", "before_relaxation": {"source": "a calculated one, made by putting other elements into a structure from the Materials Project or the Crystallography Open Database and relaxing it with the learned potential PET-OMat", "space_group": "Fmmm", "cell": {"a": 9.142, "b": 9.891, "c": 15.726}, "sites": [["Cs", "8f", 0.25, 0.25, 0.25], ["Rb", "8h", 0, 0.2244, 0], ["P", "8i", 0, 0, 0.3615], ["P", "16n", 0.206, 0, 0.4308]]}}, "values": {"formation_energy_eV_per_atom": -0.592, "energy_above_hull_meV_per_atom": 2, "cohesive_energy_eV_per_atom": 3.04, "band_gap_eV": 0.98, "gap_is_direct": true, "least_direct_gap_eV": 0.98, "density_g_per_cm3": 3.11, "volume_Å3_per_atom": 33.29, "magnetic_order": "none", "dimensions_of_bonding": 3, "is_polar": false, "nearest_neighbours_Å": {"P–P": 2.15, "Rb–P": 3.46, "Cs–P": 3.71}, "neighbours": {"Cs": "8 P at 3.71 Å", "Rb": "10 P (6 at 3.46 and 4 at 3.54 Å)", "P1": "2 P at 2.15 Å (120° apart), 2 Rb at 3.46 Å and 4 Cs at 3.71 Å", "P2": "2 P at 2.15 Å (120° apart), 4 Rb (2 at 3.46 and 2 at 3.54 Å) and 2 Cs at 3.71 Å"}, "lowest_mixture_of_other_formulas": [{"formula": "Cs2P3", "space_group": "Fmmm", "share_of_atoms": 0.5, "formation_energy_eV_per_atom": -0.621, "structure_is_from": "the Materials Project"}, {"formula": "Rb2P3", "space_group": "Fmmm", "share_of_atoms": 0.5, "formation_energy_eV_per_atom": -0.567, "structure_is_from": "the Materials Project"}], "energy_above_that_mixture_meV_per_atom": 2}, "notes_on_the_results": {"notes": ["The relaxed crystal is itself among the listed phases, one from OQMD.", "No moments survive from a start with parallel spins.", "The band gap is direct, at the zone-boundary point k = (0, 1, 0). Here k is in the reciprocal axes of the conventional cell.", "At its size, the gap in r²SCAN+rVV10 is typically 20 to 40% too narrow, by our tests, and can be under half the real one."], "on_the_method": {"known_error": "On compounds with a large volume per atom in our tests, it missed measured formation enthalpies by 0.06 eV per atom and volumes by 1.7% on average. Its competing phases and elements may have used any of our builds. Put on one zero, their energies agreed within 0.13 meV per atom in nine of ten, but about one magnetic run in fifty ended in another state."}}, "run_times": {"relaxation_and_ground_state": ["r²SCAN+rVV10 single point, 2 runs (10 atoms): 14 s (32 k-points, spin-polarised) and 15 s (128 k-points) on 4 vCPUs (AMD EPYC).", "r²SCAN+rVV10 relaxation (10 atoms, 75 k-points, 5 steps): 8 s on 16 vCPUs (AMD EPYC).", "r²SCAN+rVV10 single point with band energies (10 atoms, 75 k-points, bands at 71 k-points): 10 s on 16 vCPUs (AMD EPYC).", "r²SCAN+rVV10 single point with band energies, 2 runs (10 atoms, 75 k-points): 12 s (bands at 11 k-points) and 27 s (bands at 10 k-points) on 4 vCPUs.", "Together these used 9.3 vCPU-minutes."]}}